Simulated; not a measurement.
{"formula": "Ag2InSn", "space_group": "P4/mmm", "property": "electric field gradients and quadrupole couplings", "method": {"name": "r²SCAN", "program": "dft", "known_error": "In our tests on 74 crystals, 83 quadrupole couplings of various elements lay typically 10% from the measured ones, and within 25% four times in five, though small ones can be far off."}, "notes": ["The gradients are for atoms at rest. Vzz is the tensor's principal value of largest size. A coupling is the size of eQVzz/h, for the isotope's tabulated quadrupole moment Q (Stone, IAEA, INDC(NDS)-0833, 2021).", "Spin–orbit coupling is left out, which can move the gradients at and beside In and Sn. In our tests it moved some heavy elements' by next to nothing, and Bi's in Bi₂Se₃ by over half.", "The remaining notes are on the crystal's structure and ground state.", "r²SCAN puts grey tin, the reference for Sn, about 0.1 eV per atom too far below white tin, the metal (against the real difference in Mehl et al., arXiv:2010.07168). So a metal's formation energy can be about 0.1 eV too high for each Sn atom, as our fit to measured intermetallics also finds, with a wide scatter. That changes its energy above the hull only where elemental Sn is a competing phase."], "caution": "Some of these results are doubtful; see the notes after them.", "values": {"sites": {"Ag": {"Vzz_1e21_V_per_m2": 0.67, "asymmetry": 0.11}, "In": {"Vzz_1e21_V_per_m2": -0.19, "asymmetry": 0.0, "Vzz_axis": "along c", "isotope": "115In", "quadrupole_coupling_size_MHz": 3.59, "highest_NQR_line_MHz": 0.599}, "Sn": {"Vzz_1e21_V_per_m2": null}}}, "structure": {"cell": {"a": 4.395, "c": 4.362}, "sites": [["Ag", "2e", 0, 0.5, 0.5], ["In", "1a", 0, 0, 0], ["Sn", "1c", 0.5, 0.5, 0]], "relaxed_in": "r²SCAN", "starting_structure": "a calculated one from the Alexandria database"}, "ground_state": {"method": "r²SCAN", "program": "dft", "energy_above_hull_meV_per_atom": 134, "magnetic_order": "none"}, "notes_on_the_results": {"notes": ["In 10²¹ V/m², Vzz comes out as −0.35 (asymmetry 0.00) at Sn. That isn't given as a value, since it changes much with the k-points.", "By Löwdin's projections, In's p orbital along the axis of Vzz holds 0.86 electrons, and the two across it 0.71 each on average. These counts move charge from anions to cations, so they compare only between sites with like neighbours, and to about 0.03 electron. In our tests an imbalance of under 0.2 electron followed the gradient poorly.", "At Ag, a coarser mesh of k-points may change the gradient by up to a quarter, or by 0.04 × 10²¹ V/m² where it is small.", "The remaining notes are on the crystal's structure and ground state.", "Another structure of this formula, one from Alexandria in space group Amm2, lies 38 meV per atom below the crystal."]}, "run_times": {"this_property": ["r²SCAN single point with electric field gradients (4 atoms, 11,664 k-points): 30 s on 16 vCPUs (Intel Xeon).", "r²SCAN single point with electric field gradients (4 atoms, 4,394 k-points): 45 s on 4 vCPUs (Intel Xeon).", "r²SCAN single point (4 atoms, 2,420 k-points): 23 s on 4 vCPUs (Intel Xeon).", "Together these used 13 vCPU-minutes."]}}